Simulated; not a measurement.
{"material": "amorphous Ta₂O₅ on Si", "family": "amorphous insulators on silicon, germanium and other cubic channels", "design": {"channel": "Si", "host": "Ta", "guest": null, "share": 0.1, "nitrogen": 0}, "what": "one periodic stack of amorphous Ta₂O₅ and Si(001), with two interfaces", "formula": "Ta30O91Si88", "method": "A stack is periodic, with two abrupt interfaces on Si(001), and has no native oxide, interlayer, hydrogen or fixed charge. The insulator has just enough extra anions to take the electrons of the faces' cut bonds. The insulator was melted and quenched between the faces by the learned potential PET-MAD, with every mass set to 25 u, under restraints that keep the channel whole, its back bonds free of anions, the anions apart and the film unpolarised. Then r²SCAN relaxed it for up to about eight steps at one k-point, with the channel's inner planes held, and lined up the two sides by the potentials at their atoms. The insulator's edges are medians over 6 cells of the glass alone, which PET-MAD quenched and r²SCAN relaxed. They are from PBE0 with 1/ε∞ of exact exchange, in one snapshot of PET-MAD's zero-point and 300 K vibrations. The channel's edges are HSE06's at r²SCAN's lattice, with the valence edge raised as spin–orbit coupling raises r²SCAN's. The code is our DFT code, but for the channel's lattice and spin–orbit shift and the glass's ε∞, which are VASP's.", "check_against_measurements": {"summary": "This method failed its check, against internal photoemission from one group on 12 channels and photoemission from seven groups on silicon. Between channels, a change in the insulator's conduction edge over the channel's valence edge was 0.68 eV off (root mean square), where 0.5 was allowed and predicting no change gives 0.70. A change of insulator was 0.69 eV off for electrons, against 0.64, and 0.87 for holes, against 0.92. Without silica, both were about twice as far off as predicting no change. Against internal photoemission, the conduction edges of insulators other than silica lay 0.5 eV too low on silicon, on average, and 0.5 eV too high on germanium. Barriers for holes were 0.7 eV too high on average, and Al₂O₃'s and HfO₂'s on silicon 0.9 to 2.3 eV too high. Nine of the alloy channels weren't compared, SiGe among them. The channel's gap, which the barrier for electrons subtracts, is unchecked, as are the density, the permittivity and the bonds.", "properties": {}}, "caveats": ["The potential feels no long-range field, and it sets where the ions near the interface end up, and so the interface's dipole. Melting eight pairs again in r²SCAN moved their mean barriers by up to 0.7 eV, and the standard errors leave that out.", "A stack has a gap if r²SCAN gives it over 0.3 eV at its one k-point. The others are averaged in, and the mean is unsound if they are the majority.", "By our own rule, a cell is partly crystallised if its cations' strongest Bragg peak is over half a perfect crystal's. Glassy ones have 0.15 to 0.4 of it, and some lie between.", "The hybrid's gaps of these glasses can miss those of real films by about 2 eV either way. Silica's is 9.9 eV against a measured 8.9 (Afanas'ev and Stesmans, 2000)."], "against_photoemission": "In this design's mean, the barrier for holes is 0.93 eV above one group's measured value.", "this_stack": {"electron_barrier_ev": 0.835, "hole_barrier_ev": 3.727, "r2scan_gap_at_one_k_point_ev": 0.448}, "mean_of_all_stacks": {"electron_barrier_ev": 0.481, "hole_barrier_ev": 4.081, "percent_with_a_gap": 60.0}, "partly_crystallised": false, "strongest_bragg_peak_of_the_cations": 0.283, "mean_atom_of_the_channel_faces": {"bonds_to_insulator_anions": 2.062, "bonds_to_insulator_cations": 0.0, "bonds_along_the_face": 0.0, "share_with_under_four_bonds": 0.062}, "largest_force_left_ev_angstrom": 0.066, "quench_ps": 13.8, "structure_from_learned_potential": {"lattice_angstrom": [[10.88, 0.0, 0.0], [0.0, 10.88, 0.0], [0.0, 0.0, 31.895]], "sites_fractional": [["Si", 0.9928, 0.0128, 0.4302], ["Si", 0.2244, 0.2157, 0.4264], ["Si", 0.9739, 0.4915, 0.4241], ["Si", 0.2564, 0.7811, 0.4275], ["Si", 0.4786, 0.9688, 0.4221], ["Si", 0.7815, 0.2724, 0.4244], ["Si", 0.4908, 0.4873, 0.4219], ["Si", 0.7746, 0.7942, 0.4255], ["Si", 0.126, 0.3759, 0.3869], ["Si", 0.3739, 0.1225, 0.3841], ["Si", 0.1173, 0.8849, 0.3847], ["Si", 0.3682, 0.6302, 0.3867], ["Si", 0.6292, 0.3727, 0.3838], ["Si", 0.8793, 0.1281, 0.3816], ["Si", 0.6254, 0.8743, 0.3798], ["Si", 0.8674, 0.6343, 0.3844], ["Si", 0.0042, 0.2545, 0.3408], ["Si", 0.2488, 0.9991, 0.341], ["Si", 0.0009, 0.7516, 0.342], ["Si", 0.2496, 0.4989, 0.3428], ["Si", 0.4995, 0.2482, 0.3419], ["Si", 0.7505, 0.0044, 0.3401], ["Si", 0.4984, 0.7451, 0.3408], ["Si", 0.7495, 0.5035, 0.3411], ["Si", 0.125, 0.125, 0.2985], ["Si", 0.375, 0.375, 0.2985], ["Si", 0.125, 0.625, 0.2985], ["Si", 0.375, 0.875, 0.2985], ["Si", 0.625, 0.125, 0.2985], ["Si", 0.875, 0.375, 0.2985], ["Si", 0.625, 0.625, 0.2985], ["Si", 0.875, 0.875, 0.2985], ["Si", 0.0, 0.0, 0.2558], ["Si", 0.25, 0.25, 0.2558], ["Si", 0.0, 0.5, 0.2558], ["Si", 0.25, 0.75, 0.2558], ["Si", 0.5, 0.0, 0.2558], ["Si", 0.75, 0.25, 0.2558], ["Si", 0.5, 0.5, 0.2558], ["Si", 0.75, 0.75, 0.2558], ["Si", 0.125, 0.375, 0.2132], ["Si", 0.375, 0.125, 0.2132], ["Si", 0.125, 0.875, 0.2132], ["Si", 0.375, 0.625, 0.2132], ["Si", 0.625, 0.375, 0.2132], ["Si", 0.875, 0.125, 0.2132], ["Si", 0.625, 0.875, 0.2132], ["Si", 0.875, 0.625, 0.2132], ["Si", 0.0, 0.25, 0.1706], ["Si", 0.25, 0.0, 0.1706], ["Si", 0.0, 0.75, 0.1706], ["Si", 0.25, 0.5, 0.1706], ["Si", 0.5, 0.25, 0.1706], ["Si", 0.75, 0.0, 0.1706], ["Si", 0.5, 0.75, 0.1706], ["Si", 0.75, 0.5, 0.1706], ["Si", 0.125, 0.125, 0.1279], ["Si", 0.375, 0.375, 0.1279], ["Si", 0.125, 0.625, 0.1279], ["Si", 0.375, 0.875, 0.1279], ["Si", 0.625, 0.125, 0.1279], ["Si", 0.875, 0.375, 0.1279], ["Si", 0.625, 0.625, 0.1279], ["Si", 0.875, 0.875, 0.1279], ["Si", 0.0031, 0.0001, 0.0846], ["Si", 0.248, 0.248, 0.085], ["Si", 0.9973, 0.5075, 0.0856], ["Si", 0.2508, 0.746, 0.083], ["Si", 0.5015, 0.9995, 0.0839], ["Si", 0.7499, 0.2478, 0.0865], ["Si", 0.4949, 0.5058, 0.0853], ["Si", 0.7446, 0.7522, 0.0832], ["Si", 0.1251, 0.3831, 0.0451], ["Si", 0.3731, 0.1212, 0.0417], ["Si", 0.1216, 0.8711, 0.0402], ["Si", 0.3847, 0.6324, 0.0388], ["Si", 0.6216, 0.3733, 0.0471], ["Si", 0.881, 0.1321, 0.0434], ["Si", 0.6219, 0.8771, 0.0373], ["Si", 0.8716, 0.6287, 0.0408], ["Si", 0.9729, 0.2897, 0.003], ["Si", 0.2665, 0.9756, 0.9994], ["Si", 0.9738, 0.7731, 0.996], ["Si", 0.2764, 0.4785, 0.002], ["Si", 0.4806, 0.2729, 0.0036], ["Si", 0.7787, 0.9913, 0.0016], ["Si", 0.4941, 0.824, 0.9772], ["Si", 0.756, 0.4805, 0.0044], ["Ta", 0.6337, 0.2932, 0.7359], ["Ta", 0.4691, 0.8771, 0.7681], ["O", 0.3502, 0.8543, 0.9875], ["O", 0.0409, 0.2617, 0.9573], ["O", 0.169, 0.4178, 0.6251], ["O", 0.6991, 0.3636, 0.8563], ["O", 0.6558, 0.6341, 0.8488], ["O", 0.9293, 0.34, 0.6209], ["O", 0.5259, 0.9463, 0.9475], ["O", 0.25, 0.2574, 0.9031], ["O", 0.9654, 0.2435, 0.5406], ["Ta", 0.89, 0.7316, 0.899], ["O", 0.1992, 0.4407, 0.8096], ["O", 0.8629, 0.4861, 0.7005], ["O", 0.2736, 0.4764, 0.7269], ["O", 0.7429, 0.0594, 0.957], ["O", 0.8169, 0.575, 0.9082], ["O", 0.8847, 0.8907, 0.4321], ["O", 0.7624, 0.9744, 0.5257], ["O", 0.3163, 0.968, 0.7488], ["O", 0.4132, 0.7962, 0.8156], ["O", 0.5596, 0.9931, 0.4655], ["Ta", 0.229, 0.0892, 0.7812], ["O", 0.2424, 0.697, 0.549], ["O", 0.187, 0.6444, 0.8569], ["Ta", 0.8684, 0.3127, 0.6748], ["O", 0.9541, 0.6645, 0.8471], ["Ta", 0.6429, 0.62, 0.9156], ["O", 0.5298, 0.9304, 0.6684], ["O", 0.525, 0.5, 0.8934], ["O", 0.5973, 0.1302, 0.7152], ["O", 0.4746, 0.4426, 0.4685], ["Ta", 0.6772, 0.0348, 0.6748], ["O", 0.2935, 0.9837, 0.6492], ["O", 0.4201, 0.5101, 0.5532], ["Ta", 0.2785, 0.1506, 0.6353], ["O", 0.9153, 0.4224, 0.8119], ["O", 0.0097, 0.5601, 0.468], ["Ta", 0.5765, 0.4913, 0.8363], ["O", 0.6461, 0.1168, 0.8714], ["O", 0.5207, 0.7587, 0.5341], ["O", 0.2293, 0.0405, 0.9546], ["O", 0.8257, 0.1444, 0.6755], ["O", 0.4528, 0.3172, 0.8252], ["O", 0.424, 0.1903, 0.6084], ["O", 0.0618, 0.1094, 0.7839], ["Ta", 0.4017, 0.6721, 0.5654], ["O", 0.4343, 0.1074, 0.8935], ["O", 0.0337, 0.3144, 0.6996], ["O", 0.2296, 0.3242, 0.5482], ["O", 0.8787, 0.8872, 0.9885], ["O", 0.8224, 0.3026, 0.7505], ["O", 0.297, 0.2601, 0.4686], ["Ta", 0.1366, 0.3629, 0.9228], ["O", 0.3071, 0.1072, 0.8336], ["O", 0.698, 0.7777, 0.4705], ["O", 0.6892, 0.3427, 0.6824], ["O", 0.1381, 0.1782, 0.6048], ["O", 0.7561, 0.2116, 0.4706], ["O", 0.0911, 0.5698, 0.6868], ["Ta", 0.0717, 0.3416, 0.5787], ["O", 0.5453, 0.2243, 0.9599], ["O", 0.2118, 0.7143, 0.7761], ["O", 0.2736, 0.2564, 0.6797], ["Ta", 0.5622, 0.1453, 0.5719], ["O", 0.9974, 0.7306, 0.9469], ["O", 0.8706, 0.9396, 0.7898], ["O", 0.6697, 0.5352, 0.9678], ["O", 0.0488, 0.4316, 0.8792], ["O", 0.7167, 0.2009, 0.553], ["O", 0.9524, 0.0562, 0.4792], ["O", 0.3732, 0.8718, 0.439], ["O", 0.6398, 0.8627, 0.762], ["O", 0.094, 0.0808, 0.8752], ["O", 0.8624, 0.3829, 0.9883], ["O", 0.6519, 0.0832, 0.6196], ["Ta", 0.2424, 0.7872, 0.8325], ["O", 0.874, 0.3851, 0.4361], ["Ta", 0.3609, 0.3602, 0.5126], ["O", 0.4406, 0.5381, 0.801], ["O", 0.4986, 0.033, 0.7959], ["Ta", 0.8494, 0.5044, 0.7571], ["Ta", 0.0603, 0.5341, 0.8287], ["O", 0.1885, 0.7357, 0.4698], ["Ta", 0.1375, 0.5991, 0.5066], ["O", 0.5225, 0.9962, 0.5487], ["Ta", 0.6216, 0.8937, 0.5084], ["Ta", 0.3799, 0.8371, 0.6691], ["Ta", 0.3431, 0.4098, 0.7769], ["Ta", 0.1179, 0.6976, 0.7266], ["O", 0.6827, 0.4509, 0.7804], ["O", 0.4078, 0.7267, 0.6227], ["O", 0.2206, 0.7801, 0.6878], ["Ta", 0.166, 0.4113, 0.6837], ["O", 0.5155, 0.7124, 0.9449], ["O", 0.79, 0.6677, 0.7589], ["O", 0.4819, 0.361, 0.7391], ["O", 0.4851, 0.2575, 0.5321], ["O", 0.4388, 0.7723, 0.7208], ["O", 0.9277, 0.8945, 0.8728], ["O", 0.0614, 0.4991, 0.5502], ["Ta", 0.7948, 0.2869, 0.8163], ["Ta", 0.8447, 0.1413, 0.5154], ["O", 0.8803, 0.1575, 0.8399], ["O", 0.1215, 0.1122, 0.4335], ["Ta", 0.2523, 0.0633, 0.8962], ["O", 0.2012, 0.4905, 0.9562], ["O", 0.648, 0.2075, 0.7938], ["Ta", 0.5013, 0.1538, 0.8363], ["O", 0.7294, 0.7848, 0.9116], ["O", 0.2509, 0.4972, 0.4876], ["O", 0.0182, 0.5709, 0.7676], ["O", 0.9825, 0.799, 0.7284], ["O", 0.3756, 0.3713, 0.9891], ["Ta", 0.8124, 0.8368, 0.7482], ["O", 0.1321, 0.9126, 0.8145], ["Ta", 0.5949, 0.0901, 0.9276], ["O", 0.7781, 0.903, 0.6941], ["O", 0.2831, 0.2397, 0.7637], ["O", 0.2729, 0.8948, 0.8809], ["Ta", 0.9797, 0.0104, 0.8332]]}, "structure_after_r2scan": {"lattice_angstrom": [[10.88, 0.0, 0.0], [0.0, 10.88, 0.0], [0.0, 0.0, 31.895]], "sites_fractional": [["Si", 0.995, 0.0124, 0.4297], ["Si", 0.2249, 0.2144, 0.4257], ["Si", 0.9737, 0.4891, 0.4245], ["Si", 0.2585, 0.7781, 0.4266], ["Si", 0.4777, 0.9669, 0.4216], ["Si", 0.7815, 0.2724, 0.4247], ["Si", 0.4926, 0.489, 0.4215], ["Si", 0.7771, 0.7943, 0.425], ["Si", 0.1257, 0.3754, 0.3875], ["Si", 0.3744, 0.1217, 0.3841], ["Si", 0.1187, 0.8836, 0.3852], ["Si", 0.3677, 0.629, 0.3861], ["Si", 0.6295, 0.3713, 0.3839], ["Si", 0.8785, 0.1283, 0.3824], ["Si", 0.6266, 0.8751, 0.38], ["Si", 0.8693, 0.6332, 0.3849], ["Si", 0.0035, 0.2541, 0.341], ["Si", 0.2488, 0.9981, 0.3408], ["Si", 0.0014, 0.7517, 0.3419], ["Si", 0.2484, 0.497, 0.3424], ["Si", 0.4987, 0.2475, 0.3415], ["Si", 0.7511, 0.0051, 0.3401], ["Si", 0.4996, 0.7457, 0.3407], ["Si", 0.7503, 0.5038, 0.3412], ["Si", 0.125, 0.125, 0.2985], ["Si", 0.375, 0.375, 0.2985], ["Si", 0.125, 0.625, 0.2985], ["Si", 0.375, 0.875, 0.2985], ["Si", 0.625, 0.125, 0.2985], ["Si", 0.875, 0.375, 0.2985], ["Si", 0.625, 0.625, 0.2985], ["Si", 0.875, 0.875, 0.2985], ["Si", 0.0, 0.0, 0.2558], ["Si", 0.25, 0.25, 0.2558], ["Si", 0.0, 0.5, 0.2558], ["Si", 0.25, 0.75, 0.2558], ["Si", 0.5, 0.0, 0.2558], ["Si", 0.75, 0.25, 0.2558], ["Si", 0.5, 0.5, 0.2558], ["Si", 0.75, 0.75, 0.2558], ["Si", 0.125, 0.375, 0.2132], ["Si", 0.375, 0.125, 0.2132], ["Si", 0.125, 0.875, 0.2132], ["Si", 0.375, 0.625, 0.2132], ["Si", 0.625, 0.375, 0.2132], ["Si", 0.875, 0.125, 0.2132], ["Si", 0.625, 0.875, 0.2132], ["Si", 0.875, 0.625, 0.2132], ["Si", 0.0, 0.25, 0.1706], ["Si", 0.25, 0.0, 0.1706], ["Si", 0.0, 0.75, 0.1706], ["Si", 0.25, 0.5, 0.1706], ["Si", 0.5, 0.25, 0.1706], ["Si", 0.75, 0.0, 0.1706], ["Si", 0.5, 0.75, 0.1706], ["Si", 0.75, 0.5, 0.1706], ["Si", 0.125, 0.125, 0.1279], ["Si", 0.375, 0.375, 0.1279], ["Si", 0.125, 0.625, 0.1279], ["Si", 0.375, 0.875, 0.1279], ["Si", 0.625, 0.125, 0.1279], ["Si", 0.875, 0.375, 0.1279], ["Si", 0.625, 0.625, 0.1279], ["Si", 0.875, 0.875, 0.1279], ["Si", 0.0043, 0.9986, 0.0852], ["Si", 0.2488, 0.2468, 0.0855], ["Si", 0.999, 0.5055, 0.0861], ["Si", 0.2549, 0.7431, 0.0829], ["Si", 0.5023, 0.9985, 0.0845], ["Si", 0.7516, 0.2467, 0.0871], ["Si", 0.4947, 0.505, 0.0853], ["Si", 0.7463, 0.7515, 0.0838], ["Si", 0.1276, 0.3823, 0.0455], ["Si", 0.373, 0.1194, 0.0423], ["Si", 0.1237, 0.8694, 0.0414], ["Si", 0.3933, 0.6371, 0.0366], ["Si", 0.6232, 0.3719, 0.0481], ["Si", 0.8847, 0.1322, 0.0444], ["Si", 0.6261, 0.8788, 0.0387], ["Si", 0.8742, 0.6275, 0.0419], ["Si", 0.9757, 0.2889, 0.0045], ["Si", 0.2669, 0.9734, 0.0003], ["Si", 0.9753, 0.7725, 0.9979], ["Si", 0.2801, 0.4778, 0.0041], ["Si", 0.4826, 0.2698, 0.0053], ["Si", 0.782, 0.9915, 0.0036], ["Si", 0.4953, 0.8147, 0.9825], ["Si", 0.7593, 0.4792, 0.0065], ["Ta", 0.6406, 0.286, 0.7358], ["Ta", 0.4763, 0.8682, 0.7664], ["O", 0.3502, 0.8545, 0.9875], ["O", 0.0415, 0.2593, 0.9582], ["O", 0.1785, 0.4061, 0.6259], ["O", 0.7079, 0.3586, 0.8573], ["O", 0.6609, 0.6305, 0.8499], ["O", 0.9356, 0.3377, 0.6216], ["O", 0.5315, 0.9434, 0.9527], ["O", 0.255, 0.2477, 0.9059], ["O", 0.9693, 0.2396, 0.5415], ["Ta", 0.8961, 0.727, 0.9002], ["O", 0.2069, 0.4321, 0.8102], ["O", 0.8687, 0.4798, 0.7017], ["O", 0.2793, 0.4632, 0.7275], ["O", 0.7484, 0.0604, 0.9588], ["O", 0.8223, 0.5726, 0.9102], ["O", 0.8886, 0.888, 0.4337], ["O", 0.7624, 0.9739, 0.5248], ["O", 0.3276, 0.9611, 0.7469], ["O", 0.4215, 0.7893, 0.8147], ["O", 0.5575, 0.9925, 0.4656], ["Ta", 0.2386, 0.0796, 0.7809], ["O", 0.2468, 0.693, 0.549], ["O", 0.1948, 0.6378, 0.8558], ["Ta", 0.8745, 0.3082, 0.6748], ["O", 0.9593, 0.6519, 0.8485], ["Ta", 0.6469, 0.6185, 0.9176], ["O", 0.5333, 0.924, 0.6734], ["O", 0.5339, 0.4951, 0.8948], ["O", 0.6025, 0.1249, 0.7154], ["O", 0.4771, 0.446, 0.4685], ["Ta", 0.6819, 0.0281, 0.6747], ["O", 0.3005, 0.9732, 0.6474], ["O", 0.424, 0.5055, 0.5526], ["Ta", 0.2837, 0.1411, 0.6344], ["O", 0.9228, 0.4128, 0.8119], ["O", 0.0097, 0.5566, 0.4688], ["Ta", 0.5847, 0.4864, 0.8376], ["O", 0.6478, 0.1135, 0.8729], ["O", 0.5216, 0.7585, 0.5339], ["O", 0.2272, 0.0345, 0.9548], ["O", 0.8288, 0.1408, 0.676], ["O", 0.4593, 0.3089, 0.8267], ["O", 0.4309, 0.1892, 0.61], ["O", 0.0724, 0.1058, 0.7831], ["Ta", 0.4058, 0.6676, 0.565], ["O", 0.4379, 0.0931, 0.8938], ["O", 0.0375, 0.3047, 0.701], ["O", 0.2342, 0.3204, 0.5475], ["O", 0.8785, 0.8845, 0.9899], ["O", 0.8258, 0.2973, 0.7513], ["O", 0.3008, 0.2599, 0.4677], ["Ta", 0.1432, 0.3569, 0.9249], ["O", 0.3117, 0.1, 0.8339], ["O", 0.6988, 0.7767, 0.4699], ["O", 0.6954, 0.3398, 0.6827], ["O", 0.1442, 0.1707, 0.6037], ["O", 0.755, 0.2112, 0.4715], ["O", 0.098, 0.5567, 0.6872], ["Ta", 0.0789, 0.3359, 0.5773], ["O", 0.5439, 0.2178, 0.9614], ["O", 0.218, 0.7093, 0.7753], ["O", 0.2722, 0.2381, 0.6811], ["Ta", 0.5652, 0.1443, 0.5717], ["O", 0.0014, 0.7299, 0.9487], ["O", 0.8815, 0.9335, 0.787], ["O", 0.6742, 0.5355, 0.9695], ["O", 0.057, 0.4247, 0.8803], ["O", 0.7212, 0.1988, 0.5552], ["O", 0.9537, 0.0559, 0.4794], ["O", 0.3735, 0.8699, 0.4393], ["O", 0.6476, 0.8565, 0.7606], ["O", 0.1, 0.0744, 0.8739], ["O", 0.8645, 0.3813, 0.9898], ["O", 0.6524, 0.0707, 0.6199], ["Ta", 0.2516, 0.7813, 0.8321], ["O", 0.8753, 0.3826, 0.4379], ["Ta", 0.3658, 0.3595, 0.511], ["O", 0.4465, 0.5306, 0.8029], ["O", 0.505, 0.0227, 0.7969], ["Ta", 0.8565, 0.4991, 0.7584], ["Ta", 0.0671, 0.5253, 0.8304], ["O", 0.1907, 0.7323, 0.4693], ["Ta", 0.1377, 0.5992, 0.5064], ["O", 0.5243, 0.997, 0.5486], ["Ta", 0.6215, 0.8915, 0.5074], ["Ta", 0.3848, 0.8279, 0.669], ["Ta", 0.351, 0.4013, 0.7781], ["Ta", 0.1241, 0.6861, 0.7262], ["O", 0.691, 0.4469, 0.7825], ["O", 0.416, 0.7206, 0.6228], ["O", 0.2262, 0.7702, 0.6876], ["Ta", 0.1723, 0.397, 0.684], ["O", 0.5228, 0.7132, 0.946], ["O", 0.7972, 0.6622, 0.7599], ["O", 0.4922, 0.36, 0.74], ["O", 0.4872, 0.2547, 0.5321], ["O", 0.4426, 0.7583, 0.7209], ["O", 0.9375, 0.8854, 0.8698], ["O", 0.0663, 0.4943, 0.5515], ["Ta", 0.7993, 0.2793, 0.8169], ["Ta", 0.8458, 0.1389, 0.515], ["O", 0.8852, 0.1474, 0.8392], ["O", 0.1236, 0.111, 0.4356], ["Ta", 0.2568, 0.057, 0.8971], ["O", 0.2073, 0.4864, 0.957], ["O", 0.6526, 0.2023, 0.7941], ["Ta", 0.5061, 0.144, 0.8373], ["O", 0.7375, 0.7832, 0.9116], ["O", 0.2491, 0.4942, 0.4882], ["O", 0.0252, 0.5637, 0.7688], ["O", 0.9882, 0.7863, 0.7267], ["O", 0.379, 0.3694, 0.9911], ["Ta", 0.8196, 0.8302, 0.7465], ["O", 0.1434, 0.909, 0.8127], ["Ta", 0.5983, 0.083, 0.9303], ["O", 0.7866, 0.8968, 0.6923], ["O", 0.2969, 0.2308, 0.7651], ["O", 0.2757, 0.8871, 0.8805], ["Ta", 0.9892, 0.004, 0.8318]]}, "definitions": "The barrier for holes is the channel's valence edge less the insulator's, and that for electrons is the insulator's conduction edge less the channel's. By our own rule, the glass's valence edge passes over one filled level for every 20 anions, which in oxides usually puts it 0.2 to 0.7 eV under the highest, and with nitrogen can put it further. Its conduction edge passes over up to as many empty levels that are spread over fewer than ten atoms.", "run_times": ["r²SCAN and HSE06 on the channel's crystal in our DFT code (8 atoms): 26 s on 16 vCPUs (Intel Xeon).", "melt, quench and vibrations of the glass with PET-MAD, 6 runs (98 atoms): 900 to 1,981 s each on 4 vCPUs (AMD EPYC, Intel Xeon).", "r²SCAN relaxation of the glass in our DFT code, 6 runs (98 atoms): 135 to 507 s each on 16 vCPUs (AMD EPYC, Intel Xeon).", "levels of the glass in our DFT code, once with HSE06 and twice with dielectric-dependent PBE0, 6 runs (98 atoms): 205 to 414 s each on 16 vCPUs (AMD EPYC).", "melt and quench of the insulator on the channel with PET-MAD, 10 runs (209 atoms): 581 to 1,205 s each on 16 vCPUs (AMD EPYC, Intel Xeon).", "r²SCAN relaxation of the stack in our DFT code, 10 runs (209 atoms): 126 to 290 s each on 16 vCPUs (AMD EPYC, Intel Xeon)."]}